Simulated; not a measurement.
{"formula": "C5H5N9O6", "space_group": "P-1", "property": "electric field gradients and quadrupole couplings", "method": {"name": "r²SCAN+rVV10", "program": "dft", "known_error": "In our tests on 74 crystals, 83 quadrupole couplings of various elements lay typically 10% from the measured ones, and within 25% four times in five, though small ones can be far off."}, "notes": ["The gradients are for atoms at rest. Vzz is the tensor's principal value of largest size. A coupling is the size of eQVzz/h, for the isotope's tabulated quadrupole moment Q (Stone, IAEA, INDC(NDS)-0833, 2021). A site's number counts its element's sites in the structure's order.", "Our tests had no ²H, and no ¹⁴N in a molecule. Where water or a CH₃, NH₃ or NH₄ group turns, a measured coupling is an average, and can be far smaller.", "The remaining notes are on the crystal's structure and ground state.", "In a crystal of molecules, the gap in r²SCAN+rVV10 was typically 35 to 45% narrower than by G₀W₀ in our tests."], "caution": "Some of these results are doubtful; see the notes after them.", "structure": {"cell": {"a": 5.214, "b": 8.981, "c": 12.194, "alpha": 109.22, "beta": 99.37, "gamma": 102.85}, "sites": [["C", "2i", 0.0464, 0.4201, 0.1898], ["C", "2i", 0.0592, 0.704, 0.7709], ["C", "2i", 0.1151, 0.2133, 0.4796], ["C", "2i", 0.3166, 0.1725, 0.4231], ["C", "2i", 0.3207, 0.7757, 0.8472], ["H", "2i", 0.0253, 0.8337, 0.0939], ["H", "2i", 0.1069, 0.3598, 0.911], ["H", "2i", 0.1664, 0.1985, 0.8134], ["H", "2i", 0.3133, 0.2608, 0.9601], ["H", "2i", 0.4819, 0.1277, 0.4496], ["O", "2i", 0.1123, 0.7566, 0.3728], ["O", "2i", 0.2084, 0.1255, 0.631], ["O", "2i", 0.2624, 0.0336, 0.066], ["O", "2i", 0.3746, 0.6141, 0.1678], ["O", "2i", 0.4435, 0.0085, 0.8085], ["O", "2i", 0.4773, 0.5243, 0.3096], ["N", "2i", 0.0475, 0.7331, 0.5838], ["N", "2i", 0.0575, 0.257, 0.3237], ["N", "2i", 0.0666, 0.1944, 0.5865], ["N", "2i", 0.1378, 0.2458, 0.8977], ["N", "2i", 0.1403, 0.5764, 0.8988], ["N", "2i", 0.2758, 0.2016, 0.3233], ["N", "2i", 0.3175, 0.5282, 0.2255], ["N", "2i", 0.3664, 0.6963, 0.9213], ["N", "2i", 0.4873, 0.0743, 0.1366]], "relaxed_in": "r²SCAN+rVV10", "starting_structure": "a measured one from the Crystallography Open Database"}, "values": {"sites": {"C1": {"Vzz_1e21_V_per_m2": 1.79, "asymmetry": 0.26}, "C2": {"Vzz_1e21_V_per_m2": 2.2, "asymmetry": 0.44}, "C3": {"Vzz_1e21_V_per_m2": 1.92, "asymmetry": 0.33}, "C4": {"Vzz_1e21_V_per_m2": -2.25, "asymmetry": 0.97}, "C5": {"Vzz_1e21_V_per_m2": 1.93, "asymmetry": 0.17}, "H1": {"Vzz_1e21_V_per_m2": 3.09, "asymmetry": 0.03, "isotope": "2H", "quadrupole_coupling_size_MHz": 0.214, "highest_NQR_line_MHz": 0.162}, "H2": {"Vzz_1e21_V_per_m2": 2.67, "asymmetry": 0.02, "isotope": "2H", "quadrupole_coupling_size_MHz": 0.184, "highest_NQR_line_MHz": 0.139}, "H3": {"Vzz_1e21_V_per_m2": 3.11, "asymmetry": 0.02, "isotope": "2H", "quadrupole_coupling_size_MHz": 0.215, "highest_NQR_line_MHz": 0.162}, "H4": {"Vzz_1e21_V_per_m2": 2.42, "asymmetry": 0.0, "isotope": "2H", "quadrupole_coupling_size_MHz": 0.167, "highest_NQR_line_MHz": 0.126}, "H5": {"Vzz_1e21_V_per_m2": 2.94, "asymmetry": 0.06, "isotope": "2H", "quadrupole_coupling_size_MHz": 0.203, "highest_NQR_line_MHz": 0.155}, "O1": {"Vzz_1e21_V_per_m2": -22.3, "asymmetry": 0.67, "isotope": "17O", "quadrupole_coupling_size_MHz": 13.8, "highest_NQR_line_MHz": 3.86}, "O2": {"Vzz_1e21_V_per_m2": -21.4, "asymmetry": 0.74, "isotope": "17O", "quadrupole_coupling_size_MHz": 13.2, "highest_NQR_line_MHz": 3.65}, "O3": {"Vzz_1e21_V_per_m2": -20.8, "asymmetry": 0.81, "isotope": "17O", "quadrupole_coupling_size_MHz": 12.9, "highest_NQR_line_MHz": 3.51}, "O4": {"Vzz_1e21_V_per_m2": -21.9, "asymmetry": 0.7, "isotope": "17O", "quadrupole_coupling_size_MHz": 13.6, "highest_NQR_line_MHz": 3.78}, "O5": {"Vzz_1e21_V_per_m2": -21.9, "asymmetry": 0.69, "isotope": "17O", "quadrupole_coupling_size_MHz": 13.6, "highest_NQR_line_MHz": 3.78}, "O6": {"Vzz_1e21_V_per_m2": -22.2, "asymmetry": 0.68, "isotope": "17O", "quadrupole_coupling_size_MHz": 13.7, "highest_NQR_line_MHz": 3.83}, "N1": {"Vzz_1e21_V_per_m2": -9.55, "asymmetry": 0.43, "Vzz_axis": "at 66° to its shortest bond (to N)", "isotope": "14N", "quadrupole_coupling_size_MHz": 4.72, "highest_NQR_line_MHz": 4.04}, "N2": {"Vzz_1e21_V_per_m2": -7.61, "asymmetry": 0.37, "Vzz_axis": "at 88° to its shortest bond (to N)", "isotope": "14N", "quadrupole_coupling_size_MHz": 3.76, "highest_NQR_line_MHz": 3.17}, "N3": {"Vzz_1e21_V_per_m2": -1.81, "asymmetry": 0.36, "Vzz_axis": "at 63° to its shortest bond (to O)", "isotope": "14N", "quadrupole_coupling_size_MHz": 0.895, "highest_NQR_line_MHz": 0.751}, "N4": {"Vzz_1e21_V_per_m2": -0.86, "asymmetry": 0.66, "Vzz_axis": "at 83° to the line to its nearest atom, an H", "isotope": "14N", "quadrupole_coupling_size_MHz": 0.425, "highest_NQR_line_MHz": 0.389}, "N5": {"Vzz_1e21_V_per_m2": -8.63, "asymmetry": 0.4, "Vzz_axis": "at 64° to its shortest bond (to N)", "isotope": "14N", "quadrupole_coupling_size_MHz": 4.27, "highest_NQR_line_MHz": 3.63}, "N6": {"Vzz_1e21_V_per_m2": -10.0, "asymmetry": 0.5, "Vzz_axis": "at 35° to its shortest bond (to C)", "isotope": "14N", "quadrupole_coupling_size_MHz": 4.96, "highest_NQR_line_MHz": 4.34}, "N7": {"Vzz_1e21_V_per_m2": -1.75, "asymmetry": 0.31, "Vzz_axis": "at 61° to its shortest bond (to O)", "isotope": "14N", "quadrupole_coupling_size_MHz": 0.863, "highest_NQR_line_MHz": 0.715}, "N8": {"Vzz_1e21_V_per_m2": -8.17, "asymmetry": 0.47, "Vzz_axis": "at 64° to its shortest bond (to N)", "isotope": "14N", "quadrupole_coupling_size_MHz": 4.04, "highest_NQR_line_MHz": 3.5}, "N9": {"Vzz_1e21_V_per_m2": -1.91, "asymmetry": 0.32, "Vzz_axis": "at 59° to its shortest bond (to O)", "isotope": "14N", "quadrupole_coupling_size_MHz": 0.942, "highest_NQR_line_MHz": 0.781}}}, "ground_state": {"method": "r²SCAN+rVV10", "program": "dft", "energy_above_hull_meV_per_atom": 607, "magnetic_order": "none"}, "notes_on_the_results": {"notes": ["By Löwdin's projections, N1's p orbital along the axis of Vzz holds 1.53 electrons, and the two across it 1.08 each on average; N5's p orbital along the axis of Vzz holds 1.51 electrons, and the two across it 1.11 each on average; N6's p orbital along the axis of Vzz holds 1.55 electrons, and the two across it 1.08 each on average. These counts move charge from anions to cations, so they compare only between sites with like neighbours, and to about 0.03 electron. In our tests such counts followed large changes of a gradient, but not always those of about 10%.", "Where the asymmetry is near 1, Vzz's sign and axis say little."]}, "run_times": {"this_property": ["r²SCAN+rVV10 single point with electric field gradients (50 atoms, 84 k-points): 22 s on 16 vCPUs (AMD EPYC).", "r²SCAN+rVV10 single point (50 atoms, 84 k-points): 53 s on 16 vCPUs (Intel Xeon).", "Together these used 20 vCPU-minutes."]}}